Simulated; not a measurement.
{"material": "amorphous SiO₂/largely crystalline HfO₂ with an oxide layer of 75% Ti and 25% Pr", "family": "dipole layers between amorphous silica and largely crystalline hafnia", "design": {"dopant": "Ti", "codopant": "Pr", "share": 25}, "added_cations_1e14_per_cm2": {"Pr": 1.81, "Ti": 5.44}, "method": "Learned potentials made this structure. NEP89 quenched the two films, and PET-MAD relaxed them, and then, with every mass set to 25 u, melted the middle of the stack at 5000 K, held it at 3200 K for 4.5 ps, cooled it to 1400 K in 9 ps and then to 100 K, and relaxed it. r²SCAN in our DFT code at 500 eV (PAW, Γ point, dipole correction) then relaxed it for up to 12 steps, towards 0.12 eV/Å. Atoms tagged 0 stayed where the potentials put them, and those tagged 2 moved as one body. The undoped stacks' and crystalline oxides' values were calculated beforehand in our DFT code, with the same PAW files. A threshold shift is the vacuum step of a blank, which is the same stack with a layer of HfO₂, less this stack's. The learned potential is poor for open 4f shells, so it melted La in place of Pr, and only the DFT relaxation tells the two apart. There Pr is trivalent, with its 4f electrons held in the core, so their levels are left out of the gap.", "check_against_measurements": "This method missed its check: for six elements, differences between mean shifts were 0.32 V off, where 0.25 was allowed and predicting no change gives 0.44. That supports a large change's direction, and not its size. The other quantities are unchecked. No measured shift was compared for Pr. Measured with Ti alone, in other stacks: about +0.25 V for 1 nm of its oxide (Maeng et al., Applied Physics Letters 96, 082905, 2010).", "limits": "There is no silicon channel, gate metal or fixed charge, and the layer was put at the interface by hand. The potentials have no explicit long-range electrostatics. PET-MAD's energies favour large dipoles more than r²SCAN's do, so it probably exaggerates differences between layers. The slab's free faces can set its gap. The melt's height is fixed by an assumed volume for each oxide, which the added thickness mostly repeats.", "note": "This is one small glass. Its step scatters from glass to glass by 0.6 to 1.2 V, depending on the layer, so only the mean of many is a prediction. A state's shares are as our DFT code divides it among the atoms, and another division would give other shares.", "caution": "Some of these results are doubtful; see the notes after them.", "zero_of_the_shifts": "The blank only adds HfO₂ to HfO₂, which should shift nothing, yet its vacuum step lies 0.26 ± 0.05 V from that of the stack with no layer, for an unknown cause. So the zero of these shifts is unsure by about that much, and those from the blank were mostly more negative than the measured ones. This layer's mean shift is negative from the blank and positive from the stack with no layer, so the calculation doesn't show which way it moves a threshold.", "threshold_shift_of_all_cells_V": {"mean": -0.144, "standard_error": 0.068, "cells": 127, "mean_from_the_stack_with_no_layer": 0.122}, "r2SCAN": {"vacuum_step_hafnia_less_silica_eV": -1.767, "slab_gap_eV": 3.136, "highest_filled_state_shares": {"O": 0.94, "Si": 0.03, "Hf": 0.0, "Pr": 0.02, "Ti": 0.01}, "lowest_empty_state_shares": {"O": 0.19, "Si": 0.01, "Hf": 0.0, "Pr": 0.01, "Ti": 0.79}, "threshold_shift_V": 0.266, "largest_force_left_eV_per_angstrom": 0.077, "dopants": {"Pr": {"effective_coordination_number": 4.77, "oxygen_bond_angstrom": 2.367, "share_of_its_oxygens_on_Si": 0.83, "share_of_its_oxygens_on_Hf": 0.17}, "Ti": {"effective_coordination_number": 3.99, "oxygen_bond_angstrom": 1.836, "share_of_its_oxygens_on_Si": 0.43, "share_of_its_oxygens_on_Hf": 0.29}}, "Si_O_Si_bridges": 38, "oxygens_on_one_Si": 20, "O_O_bonds": 0}, "structure_from_the_learned_potentials": {"cell_angstrom": [10.5, 10.5, 29.0], "elements": "O Si O O O O Si O O O Si O O O Si O O Si O Si O Si O O O Si O Si Si O Si Si O O O O Si O O O O O Si O O O O O Si Si Si Si O O O O O O O O Si O O Si Si Si O O Si O Si O O Hf O Hf Hf Hf Hf O Hf O Hf Hf O O Hf O Hf O Hf O Hf O O Hf O O O Hf O Hf O O O O O O O O O O Hf O O O O O O O O O O O Hf Hf Hf O Hf O O Hf O O O O Hf O Hf O Hf O O O Pr Ti O O O Ti O Ti O O Ti O O Pr Ti O O O O O O O Ti", "tags": "01010000100110100100010101110100001000111101111011010101101111101001001111221122122112121211222211111221222112212122211112221221111212111222212111111111111111111111111", "positions_angstrom": [[2.121, 7.28, 5.193], [5.568, 8.442, 9.724], [10.264, 1.556, 7.928], [5.71, 1.747, 15.081], [2.691, 8.242, 7.682], [8.355, 8.876, 6.747], [4.831, 10.38, 6.076], [0.05, 10.174, 5.967], [5.336, 5.064, 11.321], [6.27, 8.581, 8.315], [0.687, 0.964, 6.704], [2.346, 7.227, 12.102], [4.856, 1.402, 12.06], [10.127, 7.461, 5.564], [0.886, 7.418, 11.381], [0.096, 8.623, 7.979], [5.405, 4.219, 6.342], [6.099, 5.642, 10.061], [1.073, 3.748, 7.532], [0.381, 2.865, 8.687], [3.674, 9.359, 5.498], [8.322, 3.615, 9.934], [3.021, 3.514, 5.669], [6.5, 7.303, 10.45], [0.8, 4.905, 5.209], [5.964, 2.852, 16.247], [6.45, 7.395, 17.751], [1.738, 3.683, 14.11], [0.868, 6.426, 5.776], [0.954, 2.672, 10.205], [1.425, 3.586, 5.957], [3.498, 0.993, 8.299], [4.831, 1.484, 5.602], [4.603, 10.494, 7.669], [5.662, 9.824, 10.647], [6.742, 6.724, 6.585], [9.913, 8.779, 6.517], [4.023, 2.496, 7.901], [3.435, 0.8, 9.864], [9.118, 3.367, 11.398], [0.316, 8.899, 11.696], [10.136, 0.994, 11.709], [6.857, 8.356, 6.829], [1.136, 4.609, 15.395], [10.33, 6.279, 11.797], [9.52, 3.748, 8.883], [7.302, 2.397, 9.894], [1.055, 6.288, 7.395], [1.904, 5.578, 16.5], [6.511, 7.928, 16.148], [1.317, 7.613, 8.285], [9.855, 10.008, 12.369], [0.813, 2.128, 5.554], [10.238, 7.359, 14.326], [2.126, 0.716, 7.446], [4.901, 7.69, 12.595], [9.865, 9.019, 17.955], [6.137, 9.443, 5.833], [7.59, 5.057, 9.894], [1.281, 7.272, 9.828], [3.631, 8.088, 11.668], [0.723, 3.209, 12.908], [9.203, 4.133, 18.003], [5.452, 5.758, 6.956], [4.257, 0.275, 11.154], [3.242, 7.932, 6.164], [4.287, 6.706, 6.349], [4.065, 7.915, 10.058], [4.372, 2.923, 6.358], [5.309, 5.519, 8.562], [0.04, 2.578, 11.597], [5.84, 6.546, 15.587], [4.306, 2.079, 19.718], [7.868, 5.688, 18.388], [2.54, 3.34, 21.786], [4.291, 4.754, 22.272], [4.674, 5.861, 17.212], [9.423, 3.132, 19.698], [4.29, 10.002, 22.286], [6.045, 5.866, 21.992], [6.072, 8.461, 19.589], [9.539, 3.337, 21.79], [0.79, 4.752, 22.272], [2.61, 8.155, 19.724], [6.231, 9.831, 13.504], [2.54, 0.614, 21.99], [9.761, 8.233, 19.806], [4.289, 8.628, 23.758], [0.75, 0.186, 18.27], [7.786, 3.379, 23.745], [4.039, 0.484, 18.535], [7.958, 8.41, 15.736], [9.541, 2.086, 23.374], [2.54, 8.588, 21.802], [4.287, 3.382, 23.743], [0.791, 10.0, 22.286], [3.242, 6.249, 15.865], [8.82, 6.134, 16.658], [0.757, 4.045, 20.091], [9.831, 7.796, 16.211], [3.807, 0.769, 16.577], [7.792, 4.752, 22.276], [0.79, 6.186, 23.803], [8.001, 7.183, 19.704], [4.291, 0.943, 23.802], [6.037, 3.342, 21.788], [6.038, 8.59, 21.802], [0.89, 7.14, 19.798], [7.855, 4.528, 20.165], [0.791, 0.942, 23.804], [0.793, 3.381, 23.743], [9.697, 1.34, 18.802], [2.541, 7.333, 23.381], [4.252, 4.538, 20.181], [7.796, 6.186, 23.806], [9.54, 0.609, 21.995], [6.042, 0.615, 21.992], [5.432, 9.116, 15.973], [5.907, 10.051, 18.382], [7.826, 9.711, 20.021], [0.714, 9.769, 20.17], [9.542, 5.864, 21.988], [9.538, 8.586, 21.801], [4.29, 6.188, 23.801], [5.933, 3.302, 19.672], [7.789, 10.0, 22.288], [6.041, 2.09, 23.373], [7.399, 3.6, 16.002], [2.605, 3.502, 19.523], [7.56, 2.067, 19.85], [2.534, 9.54, 18.291], [2.541, 2.091, 23.372], [6.069, 2.127, 17.755], [2.539, 5.867, 21.987], [4.281, 9.591, 20.192], [8.3, 9.612, 11.921], [7.665, 0.642, 18.426], [7.791, 0.941, 23.807], [9.542, 7.333, 23.381], [0.791, 8.628, 23.758], [6.042, 7.335, 23.383], [8.212, 0.541, 16.552], [7.786, 8.626, 23.759], [2.083, 1.694, 18.654], [4.887, 5.393, 13.58], [2.38, 0.674, 15.449], [10.042, 10.165, 13.963], [7.562, 7.103, 13.109], [3.285, 9.662, 11.791], [6.758, 8.498, 12.389], [2.195, 2.294, 14.795], [5.102, 10.5, 14.847], [2.629, 4.797, 17.829], [6.093, 4.817, 18.309], [9.269, 6.309, 13.297], [0.822, 0.09, 16.256], [0.907, 6.746, 16.945], [7.148, 1.449, 11.955], [9.122, 4.106, 15.914], [8.251, 1.692, 13.908], [4.856, 4.041, 16.168], [9.051, 4.794, 14.182], [2.947, 4.476, 13.474], [10.001, 2.572, 15.778], [4.244, 7.208, 19.001], [3.393, 10.237, 14.296], [9.251, 0.994, 15.117]]}, "structure_after_r2SCAN": {"cell_angstrom": [10.5, 10.5, 29.0], "elements": "O Si O O O O Si O O O Si O O O Si O O Si O Si O Si O O O Si O Si Si O Si Si O O O O Si O O O O O Si O O O O O Si Si Si Si O O O O O O O O Si O O Si Si Si O O Si O Si O O Hf O Hf Hf Hf Hf O Hf O Hf Hf O O Hf O Hf O Hf O Hf O O Hf O O O Hf O Hf O O O O O O O O O O Hf O O O O O O O O O O O Hf Hf Hf O Hf O O Hf O O O O Hf O Hf O Hf O O O Pr Ti O O O Ti O Ti O O Ti O O Pr Ti O O O O O O O Ti", "tags": "01010000100110100100010101110100001000111101111011010101101111101001001111221122122112121211222211111221222112212122211112221221111212111222212111111111111111111111111", "positions_angstrom": [[2.121, 7.28, 5.193], [5.574, 8.378, 9.708], [10.264, 1.556, 7.928], [5.809, 1.191, 15.12], [2.691, 8.242, 7.682], [8.355, 8.876, 6.747], [4.831, 10.38, 6.076], [0.05, 10.174, 5.967], [5.218, 5.03, 11.283], [6.27, 8.581, 8.315], [0.687, 0.964, 6.704], [2.432, 7.044, 12.091], [4.903, 1.253, 12.076], [10.127, 7.461, 5.564], [0.958, 7.174, 11.356], [0.096, 8.623, 7.979], [5.405, 4.219, 6.342], [6.063, 5.557, 10.063], [1.073, 3.748, 7.532], [0.381, 2.865, 8.687], [3.674, 9.359, 5.498], [8.306, 3.487, 9.954], [3.021, 3.514, 5.669], [6.517, 7.225, 10.426], [0.8, 4.905, 5.209], [6.066, 2.318, 16.243], [6.5, 6.761, 17.682], [1.756, 3.158, 14.093], [0.868, 6.426, 5.776], [0.943, 2.562, 10.193], [1.425, 3.586, 5.957], [3.498, 0.993, 8.299], [4.831, 1.484, 5.602], [4.603, 10.494, 7.669], [5.638, 9.768, 10.6], [6.742, 6.724, 6.585], [9.913, 8.779, 6.517], [4.023, 2.496, 7.901], [3.426, 0.78, 9.865], [9.101, 3.137, 11.404], [0.348, 8.632, 11.658], [10.097, 0.719, 11.538], [6.857, 8.356, 6.829], [1.158, 4.062, 15.399], [10.466, 5.97, 11.741], [9.519, 3.737, 8.931], [7.312, 2.259, 9.822], [1.055, 6.288, 7.395], [1.961, 5.022, 16.478], [6.561, 7.298, 16.085], [1.317, 7.613, 8.285], [9.855, 9.75, 12.239], [0.813, 2.128, 5.554], [10.324, 6.981, 14.267], [2.126, 0.716, 7.446], [4.925, 7.583, 12.547], [9.873, 8.441, 17.915], [6.137, 9.443, 5.833], [7.54, 4.918, 10.002], [1.353, 7.171, 9.802], [3.657, 7.996, 11.626], [0.675, 2.733, 12.94], [9.279, 3.502, 17.962], [5.452, 5.758, 6.956], [4.245, 0.196, 11.13], [3.242, 7.932, 6.164], [4.287, 6.706, 6.349], [4.087, 7.818, 10.028], [4.372, 2.923, 6.358], [5.309, 5.519, 8.562], [0.013, 2.311, 11.545], [5.894, 5.922, 15.496], [4.386, 1.411, 19.631], [7.936, 5.033, 18.354], [2.604, 2.614, 21.74], [4.354, 4.029, 22.226], [4.748, 5.23, 17.166], [9.491, 2.475, 19.636], [4.354, 9.276, 22.24], [6.108, 5.141, 21.946], [6.136, 7.817, 19.531], [9.603, 2.611, 21.744], [0.854, 4.026, 22.226], [2.656, 7.477, 19.671], [6.394, 9.506, 13.487], [2.604, -0.111, 21.944], [9.806, 7.593, 19.752], [4.353, 7.902, 23.711], [0.82, -0.464, 18.203], [7.85, 2.653, 23.699], [4.083, -0.194, 18.489], [8.018, 7.77, 15.692], [9.605, 1.36, 23.328], [2.603, 7.862, 21.756], [4.35, 2.657, 23.697], [0.855, 9.274, 22.24], [3.302, 5.661, 15.805], [8.966, 5.568, 16.687], [0.83, 3.367, 20.058], [9.909, 7.254, 16.186], [3.876, 0.174, 16.547], [7.856, 4.026, 22.23], [0.854, 5.46, 23.757], [8.064, 6.517, 19.66], [4.355, 0.218, 23.756], [6.101, 2.616, 21.742], [6.102, 7.864, 21.756], [0.922, 6.485, 19.728], [7.925, 3.853, 20.118], [0.855, 0.216, 23.758], [0.857, 2.655, 23.697], [9.769, 0.701, 18.724], [2.604, 6.607, 23.335], [4.309, 3.846, 20.139], [7.86, 5.46, 23.76], [9.604, -0.117, 21.948], [6.106, -0.111, 21.946], [5.491, 8.484, 15.884], [5.971, 9.418, 18.331], [7.884, 9.036, 19.972], [0.775, 9.1, 20.119], [9.605, 5.139, 21.942], [9.602, 7.86, 21.755], [4.354, 5.462, 23.755], [6.018, 2.64, 19.616], [7.853, 9.274, 22.242], [6.104, 1.364, 23.327], [7.455, 3.153, 15.989], [2.67, 2.843, 19.46], [7.644, 1.388, 19.824], [2.59, 8.874, 18.256], [2.605, 1.365, 23.326], [6.243, 1.561, 17.725], [2.603, 5.141, 21.941], [4.345, 8.907, 20.147], [8.318, 9.341, 11.767], [7.743, 0.012, 18.351], [7.854, 0.215, 23.761], [9.606, 6.607, 23.335], [0.854, 7.902, 23.711], [6.106, 6.61, 23.337], [8.229, -0.01, 16.451], [7.85, 7.901, 23.713], [2.143, 1.038, 18.608], [4.587, 5.349, 13.48], [2.464, 0.119, 15.381], [10.041, 9.878, 13.832], [7.676, 6.773, 13.007], [3.258, 9.557, 11.716], [6.866, 8.178, 12.336], [2.247, 1.766, 14.75], [5.218, 9.969, 14.853], [2.664, 4.22, 17.79], [6.142, 4.225, 18.327], [9.369, 5.927, 13.234], [0.976, -0.584, 16.208], [1.018, 6.244, 16.892], [7.179, 1.116, 11.803], [9.198, 3.625, 15.849], [8.212, 1.401, 13.809], [4.88, 3.415, 16.25], [9.15, 4.427, 14.166], [2.885, 4.003, 13.397], [10.043, 2.056, 15.72], [4.298, 6.551, 18.962], [3.519, 9.71, 14.241], [9.17, 0.601, 14.986]]}, "notes_on_the_results": {"known_limit": "Where our DFT code holds a lanthanide's 4f shell in the core, it uses pslibrary's PAW files with an added f projector. That projector was set by agreement with VASP, so a repeat in VASP isn't wholly independent. "}, "run_times": ["melt and quench of 2 cells with the learned potential PET-MAD, 64 runs (167 atoms): 2,218 to 6,392 s each on 4 vCPUs (AMD EPYC, Intel Xeon).", "r²SCAN relaxation in our DFT code, 128 runs (167 atoms): 130 to 1,013 s each on 16 vCPUs (AMD EPYC, Intel Xeon).", "HSE06 single point in our DFT code, 4 runs (167 atoms): 500 to 757 s each on 16 vCPUs (AMD EPYC)."]}